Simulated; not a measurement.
{"formula": "Ti4GaC2Se", "space_group": "P-6m2", "property": "plasma frequency and Fermi velocity", "method": {"name": "r²SCAN", "program": "The DFT code and BoltzTraP2 26.3.1", "known_error": "In our tests on 28 metals, its plasma frequencies missed the measured ones by 13% in the median and were mostly too high, most of all in the magnets Fe and FeSn, at 1.7 and 2.6 times the measured."}, "notes": ["BoltzTraP2 interpolated the bands from 192 irreducible k-points. The sums over the Fermi surface are at 300 K, without spin–orbit coupling. The plasma frequency is Drude's, unscreened. All electrons are taken to have one mean free path λ, which isn't calculated. Correlations that make electrons heavier are left out."], "values": {"plasma_frequency_eV": 3.04, "rms_fermi_velocity_1e5_m_per_s": 4.26, "resistivity_times_mean_free_path_1e-16_ohm_m2": 23.3, "lowest_plasma_frequency_eV": 2.3, "highest_plasma_frequency_eV": 3.35, "resistivity_times_mean_free_path_along_best_axis_1e-16_ohm_m2": 19.1, "resistivity_times_mean_free_path_along_worst_axis_1e-16_ohm_m2": 41.4}, "structure": {"cell": {"a": 3.167, "c": 12.475}, "sites": [["Ti", "2g", 0, 0, 0.3524], ["Ti", "2h", "1/3", "2/3", 0.1732], ["Ga", "1a", 0, 0, 0], ["C", "2i", "2/3", "1/3", 0.2615], ["Se", "1d", "1/3", "2/3", 0.5]], "relaxed_in": "r²SCAN", "starting_structure": "a calculated one from the Open Quantum Materials Database"}, "ground_state": {"method": "r²SCAN", "program": "dft", "energy_above_hull_meV_per_atom": 23, "magnetic_order": "none"}, "notes_on_the_results": {"notes": ["The plasma frequency is 3.35 eV in the ab plane and 2.30 along c, with a root mean square of 3.04. On their own k-mesh, these sums have 0.26 states per eV and atom at the Fermi level.", "The resistivity times λ is 19.1 × 10⁻¹⁶ Ω m² in the ab plane and 41.4 along c, with a harmonic mean of 23.3."]}, "run_times": {"this_property": ["r²SCAN single point with band energies, 2 runs (8 atoms, 576 k-points): 17 s (bands at 81 k-points) and 25 s (bands at 192 k-points) on 4 vCPUs (AMD EPYC).", "r²SCAN single point with band energies (8 atoms, 576 k-points, bands at 320 k-points): 12 s on 16 vCPUs (AMD EPYC).", "BoltzTraP2, band interpolation and Boltzmann transport, 2 runs (8 atoms, 5 bands): 4 s (192 irreducible k-points) and 5 s (81 irreducible k-points) on 4 vCPUs (AMD EPYC).", "Together these used 6.6 vCPU-minutes."]}}